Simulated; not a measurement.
{"formula": "VWSb", "space_group": "I4/mmm", "property": "relaxed structure and formation energy", "method": {"name": "r²SCAN+rVV10", "program": "our DFT code", "known_error": "On layered crystals in our tests, it missed measured formation enthalpies by 0.08 eV per atom and volumes by 1.9% on average. Its competing phases and elements may have used any of our builds. Put on one zero, their energies agreed within 0.13 meV per atom in nine of ten, but about one magnetic run in fifty ended in another state."}, "notes": ["A learned potential took the relaxation's first steps, and DFT finished it. No distortion of lower symmetry was looked for, except any that an order of spins or orbitals brings, so the crystal may be unstable against one.", "The values with spin–orbit coupling rest on a further run, with no atom moved and the spins started along c. All the others leave it out. In our tests on six compounds, our DFT code and VASP differed by 0.01 eV per atom on average in the coupling's effect on the formation energy.", "The hull is built from a list of measured and predicted phases of these elements, in the same method. Most of those were relaxed by a learned potential and then loosely by DFT, which in a few left the potential's cell as it was.", "In our tests the cohesive energies of 22 transition metals missed by 0.4 eV per atom on average, and a compound carries its elements' errors in proportion.", "The states at the Fermi level are averaged over about 0.1 eV.", "The formation energy is relative to bcc V, bcc W and rhombohedral Sb.", "Our list of phases has no other structure of this formula, so none was compared.", "r²SCAN+rVV10 can give a metal moments that are too large, or that the real one lacks, and can choose the wrong order."], "structure": {"cell": {"a": 3.192, "c": 22.545}, "sites": [["V", "4e", 0, 0, 0.1539], ["W", "4e", 0, 0, 0.2857], ["Sb", "4e", 0, 0, 0.4206]], "relaxed_in": "r²SCAN+rVV10", "before_relaxation": {"source": "a calculated one from the Alexandria database", "space_group": "I4/mmm", "cell": {"a": 3.223, "c": 22.688}, "sites": [["V", "4e", 0, 0, 0.1541], ["W", "4e", 0, 0, 0.2856], ["Sb", "4e", 0, 0, 0.4204]]}}, "values": {"formation_energy_eV_per_atom": -0.038, "energy_above_hull_meV_per_atom": 147, "cohesive_energy_eV_per_atom": 5.41, "band_gap_eV": 0.0, "states_at_fermi_level_per_eV_per_atom": 0.39, "unenhanced_sommerfeld_coefficient_mJ_per_K2_per_mol_of_atoms": 0.93, "density_g_per_cm3": 10.31, "volume_Å3_per_atom": 19.15, "magnetic_order": "antiferromagnetic", "kind_of_order_is_decided_in_this_method": true, "net_moment_μB_per_formula_unit": 0.0, "formation_energy_with_spin_orbit_eV_per_atom": -0.028, "band_gap_with_spin_orbit_eV": 0.0, "states_at_fermi_level_with_spin_orbit_per_eV_per_atom": 0.4, "dimensions_of_bonding": 2, "is_polar": false, "nearest_neighbours_Å": {"V–W": 2.64, "V–Sb": 2.81}, "neighbours": {"V": "5 W (4 at 2.64 and 1 at 2.97 Å), 4 Sb at 2.81 Å and 4 V at 3.19 Å", "W": "5 V (4 at 2.64 and 1 at 2.97 Å), 8 W (4 at 2.77 and 4 at 3.19 Å) and 1 Sb at 3.04 Å", "Sb": "4 V at 2.81 Å, 1 W at 3.04 Å and 4 Sb at 3.19 Å"}, "lowest_mixture_of_other_formulas": [{"formula": "VW7", "space_group": "P4/mmm", "share_of_atoms": 0.381, "formation_energy_eV_per_atom": -0.055, "structure_is_from": "OQMD"}, {"formula": "V3Sb4", "space_group": "C2/m", "share_of_atoms": 0.333, "formation_energy_eV_per_atom": -0.257, "structure_is_from": "Alexandria"}, {"formula": "VSb", "space_group": "Cmcm", "share_of_atoms": 0.286, "formation_energy_eV_per_atom": -0.276, "structure_is_from": "the Materials Project"}], "energy_above_that_mixture_meV_per_atom": 147}, "notes_on_the_results": {"notes": ["The strongest bonds, judged by their lengths, form layers, and the shortest contact between those is Sb–Sb at 3.58 Å."]}, "run_times": {"relaxation_and_ground_state": ["The learned potential PET-OMat, first guess at the structure, which DFT may not use (6 atoms): 10 s on 4 vCPUs (AMD EPYC).", "Our DFT code, r²SCAN+rVV10 single point, 6 runs (6 atoms): from 6 s (400 k-points, light settings) to 13 s (400 k-points, spin-polarised, light settings) on 4 vCPUs (AMD EPYC), summing to 57 s.", "Our DFT code, r²SCAN+rVV10 single point, 2 runs (12 atoms, 200 k-points, spin-polarised, light settings): 13 to 14 s each on 16 vCPUs (AMD EPYC).", "Our DFT code, r²SCAN+rVV10 relaxation, 3 runs (spin-polarised): from 12 s (6 atoms, 324 k-points, 7 steps) to 33 s (12 atoms, 512 k-points, 5 steps) on 16 vCPUs (AMD EPYC), summing to 61 s.", "Our DFT code, r²SCAN+rVV10 single point, 5 runs (spin-polarised, light settings): from 32 s (12 atoms, 200 k-points) to 56 s (24 atoms, 144 k-points) on 16 vCPUs, summing to 3.5 min.", "Our DFT code, r²SCAN+rVV10 single point with band energies (12 atoms, 512 k-points, bands at 120 k-points, spin-polarised): 30 s on 16 vCPUs (AMD EPYC).", "Our DFT code, r²SCAN+rVV10 single point with density of states (12 atoms, 98 k-points, 784-point k-mesh for the density of states, spin-polarised): 16 s on 16 vCPUs (AMD EPYC).", "Our DFT code, r²SCAN+rVV10+SOC single point with density of states (12 atoms, 98 k-points, 784-point k-mesh for the density of states): 65 s on 16 vCPUs (AMD EPYC).", "Together these used 1.9 vCPU-hours."]}}